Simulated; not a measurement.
{"formula": "Na4ScPu3Se8", "space_group": "R-3m", "property": "band gap", "method": {"name": "HSE06, without phonons or spin–orbit coupling", "program": "dft", "known_error": "We have no test on such magnets, and in our tests on four magnetic dioxides of actinides HSE06 missed the measured gap by 0.3 eV on average."}, "notes": ["Whether the gap is direct is left open, since the calculated cell is nearly 4 copies of a smaller one, whose bands it folds together.", "HSE06 with spin–orbit coupling isn't set up here for magnets.", "Spin–orbit coupling, which is left out, splits a partly filled f shell, and may change this gap markedly.", "The remaining notes are on the crystal's structure and ground state.", "A partly filled 5f shell has several states in r²SCAN, and a calculation can end in one that is up to 0.1 eV per atom above the lowest, with another gap and another ranking of the magnetic orders.", "r²SCAN puts the filled 5f levels of plutonium too high and the empty ones too low, so the real gap may be much wider than r²SCAN's.", "r²SCAN+rVV10 can choose the wrong magnetic order, or give one to a crystal that really has none."], "caution": "The crystal's structure or ground state is in some doubt; see the notes after the results.", "structure": {"cell": {"a": 8.296, "c": 20.492}, "sites": [["Na", "3a", 0, 0, 0], ["Na", "9e", 0.5, 0, 0], ["Sc", "3b", 0, 0, 0.5], ["Pu", "9d", 0.5, 0, 0.5], ["Se", "6c", 0, 0, 0.2467], ["Se", "18h", 0.1589, 0.8411, 0.5766]], "relaxed_in": "r²SCAN+rVV10", "starting_structure": "a calculated one from the Alexandria database"}, "values": {"band_gap_eV": 2.01, "gap_type": null, "least_direct_gap_eV": null, "band_gap_with_spin_orbit_eV": null}, "ground_state": {"method": "r²SCAN+rVV10", "program": "dft", "energy_above_hull_meV_per_atom": 7, "band_gap_eV": 0.74, "band_gap_with_spin_orbit_eV": 0.63, "magnetic_order": "ferromagnetic", "kind_of_order_is_decided_in_this_method": false}, "notes_on_the_results": {"notes": ["The remaining notes are on the crystal's structure and ground state.", "The ground state's moments on plutonium are the spins alone, without the orbital moments that spin–orbit coupling brings. The real moments on plutonium, and their order, may be quite different, or they may vanish.", "The magnetic order is undecided, since the lowest states are too close to rank with confidence."]}, "run_times": {"this_property": ["HSE06 single point with band energies, 2 runs (16 atoms, 16 k-points, bands at 7 k-points, spin-polarised): 5.9 to 8.7 min each on 16 vCPUs (Intel Xeon).", "PBEsol+U single point, 2 runs (16 atoms, 9 k-points, spin-polarised): 25 to 55 s each on 4 vCPUs (Intel Xeon).", "PBEsol+U search for the lowest filling of the orbitals (16 atoms, 9 k-points, spin-polarised, light settings): 2.2 min on 4 vCPUs (Intel Xeon).", "Together these used 4.1 vCPU-hours."]}}